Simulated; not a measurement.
{"formula": "CeRu4Sb12", "space_group": "Im-3", "property": "relaxed structure and ground state", "method": {"name": "r²SCAN+rVV10", "program": "dft", "spin_orbit_shift_from": {"band gap": "r²SCAN+rVV10+SOC", "formation energy": "r²SCAN+rVV10+SOC"}, "in_general": "The crystal is relaxed with density functional theory in a plane-wave PAW code, using r²SCAN+rVV10, with spin. That is r²SCAN, a meta-GGA functional, with the nonlocal rVV10 term for dispersion forces. DFT starts from a learned potential's guess (PET-MAD or PET-OMat) where that lies near the starting structure, and from the starting structure too where the guess goes far. A few collinear magnetic orders are tried wherever a moment survives, and the relaxation keeps the starting symmetry unless such an order lowers it. All this is at 0 K, for perfectly ordered crystals, without zero-point energy, spin–orbit coupling or a Hubbard U."}, "notes": ["r²SCAN leaves the 4f electron of trivalent Ce at the Fermi level, which can make an insulator a metal. A partly filled 4f shell has several states in r²SCAN, and a calculation can end in one that is up to 0.1 eV per atom above the lowest."], "values": {"volume_Å3_per_atom": 23.59, "density_g_per_cm3": 8.3, "formation_energy_eV_per_atom": -0.4, "cohesive_energy_eV_per_atom": 4.2, "band_gap_eV": 0.0, "formation_energy_with_spin_orbit_eV_per_atom": -0.396, "band_gap_with_spin_orbit_eV": 0.0, "magnetic_order": "antiferromagnetic", "net_spin_moment_μB_per_formula_unit": 0.0, "largest_atomic_spin_moment_μB": 1.03}, "structure": {"cell": {"a": 9.291}, "sites": [["Ce", "2a", 0, 0, 0], ["Ru", "8c", 0.25, 0.25, 0.25], ["Sb", "24g", 0, 0.1578, 0.3411]], "relaxed_in": "r²SCAN+rVV10", "starting_structure": "a calculated one from the Materials Project", "before_relaxation": {"space_group": "Im-3", "cell": {"a": 9.377}, "sites": [["Ce", "2a", 0, 0, 0], ["Ru", "8c", 0.25, 0.25, 0.25], ["Sb", "24g", 0, 0.158, 0.3383]]}}, "notes_on_the_results": {"notes": ["Relaxed CeRu₄Sb₁₂: space group Im-3, 17 atoms in the primitive cell, 23.59 Å³ per atom, 8.30 g/cm³", "Neighbours: Ce has 12 Sb at 3.49 Å [distorted icosahedron]. Ru has 6 Sb at 2.62 Å [octahedron, angles 84 to 96°]. Sb has 2 Ru at 2.62 Å (125° apart), 2 Sb at 2.93 and 2.95 Å and 1 Ce at 3.49 Å.", "Formation energy: −0.400 eV per atom, from fcc Ce (space group Fm-3m), hcp Ru (space group P6_3/mmc) and rhombohedral Sb (space group R-3m).", "Magnetism: antiferromagnetic, with no net moment. Spins are opposed in all of the Ce–Ce pairs at 8.05 Å and in none at 9.29 Å. The spins form alternating (100) layers, 4.6 Å apart. The moments within atomic spheres, whose radii are about 0.4 of each atom's shortest bond and so grow with it, are Ce ±1.03 μB. With these spins parallel, the net moment is 0.55 μB per formula unit, which counts the spin outside the spheres too.", "This is the lowest state found from four collinear starts. On the structure relaxed from parallel spins, rougher runs with fewer k-points give the states these energies in meV per Ce, by the share of Ce–Ce pairs that are opposed: this order (all at 8.05 Å), −17.4; half at 8.05 Å, −6.3; parallel, 0; no moments, +156. With the full k-points, and relaxed only where that promised a gain, this state lies 13.1 meV per Ce below parallel spins. Relaxing this order promised next to no gain, so its structure is the one to which the parallel start relaxed.", "Band gap (r²SCAN+rVV10): none, as the valence and conduction bands overlap, by at least 0.11 eV. The density of states at the Fermi level, averaged over about 0.1 eV, is 0.28 per eV per atom.", "Band gap in r²SCAN+rVV10, with spin–orbit coupling: none, as the valence and conduction bands overlap by at least 0.09 eV. Without it there is none, as they overlap by at least 0.11 eV. The two overlaps come from different k-points, so a change in them needn't all be the coupling's. The coupling raises the density of states at the Fermi level by 0.01 per eV per atom, to 0.29.", "Spin moments in μB with the coupling (and without it, on the same k-mesh), given without their signs, and started from the ground state's own along c: Ce 1.00 (1.02). Orbital moments aren't counted, and trivalent Ce's opposes its spin and is usually larger, so a small change in its spin doesn't show that the coupling matters little.", "In r²SCAN+rVV10 the coupling raises the formation energy by 0.004 eV per atom, to −0.396."]}, "run_times": {"this_calculation": ["r²SCAN+rVV10 single point, 2 runs (17 atoms): 44 s (5×5×5 k-mesh, light settings) and 5.2 min (3×3×3 k-mesh, spin-polarised) on 4 vCPUs.", "r²SCAN+rVV10 single point, 7 runs (spin-polarised): from 37 s (34 atoms, 54 k-points, light settings) to 5.5 min (34 atoms, 64 k-points, light settings) on 16 vCPUs, summing to 18 min.", "r²SCAN+rVV10 relaxation (17 atoms, 5×5×5 k-mesh, spin-polarised, 5 steps): 4.5 min on 16 vCPUs (Intel Xeon).", "r²SCAN+rVV10 single point with band energies, 3 runs (34 atoms, 108 k-points, spin-polarised): from 80 s (bands at 16 k-points) to 2.2 min (bands at 32 k-points) on 16 vCPUs (AMD EPYC), summing to 5.3 min.", "r²SCAN+rVV10 single point with density of states (34 atoms, 32 k-points, 256-point k-mesh for the density of states, spin-polarised): 83 s on 16 vCPUs (AMD EPYC).", "r²SCAN+rVV10+SOC single point with density of states (34 atoms, 32 k-points, 256-point k-mesh for the density of states): 83 min on 16 vCPUs (AMD EPYC).", "r²SCAN+rVV10+SOC single point with band energies (34 atoms, 32 k-points, bands at 9 k-points): 4.3 h on 16 vCPUs (Intel Xeon).", "Together these used 98 vCPU-hours."]}}